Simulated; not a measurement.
{"formula": "Cu2ZnO4", "space_group": "Fd-3m", "property": "dielectric response", "method": {"name": "PBEsol+U (U = 7 eV on Cu) perturbation theory, at 0 K", "program": "dft", "known_error": "In our tests of PBEsol on magnetic insulators, nearly all with a U, the electronic permittivity was typically 17% above the measured one (17 crystals, whose mean errors ran from 5 to 40%), and the static one typically 15% off, mostly too high, and at worst by about 43% (19, many measured at room temperature)."}, "notes": ["The remaining notes are on the crystal's structure and ground state.", "A non-collinear magnetic order, of which none was calculated, may be lower.", "r²SCAN can choose the wrong magnetic order, or give one to a crystal that really has none."], "caution": "The crystal's structure or ground state is in some doubt; see the notes after the results.", "structure": {"origin_choice": 2, "cell": {"a": 8.268}, "sites": [["Cu", "16c", 0, 0, 0], ["Zn", "8b", 0.375, 0.375, 0.375], ["O", "32e", 0.239, 0.239, 0.239]], "relaxed_in": "r²SCAN", "starting_structure": "a calculated one from the Materials Project"}, "values": {"static_permittivity": null, "electronic_permittivity": null, "ionic_permittivity": null, "refractive_index": null, "principal_refractive_indices": null, "birefringence": null, "reflectance_below_the_gap": null, "electronic_polarisability_Å3_per_formula_unit": null, "static_permittivity_tensor": null, "electronic_permittivity_tensor": null, "born_charges_e": null, "infrared_active_frequencies_cm-1": null, "permittivity_that_each_adds": null, "other_optical_frequencies_cm-1": null, "highest_polar_longitudinal_frequency_cm-1": null}, "ground_state": {"method": "r²SCAN", "program": "dft", "energy_above_hull_meV_per_atom": 0, "magnetic_order": "ferromagnetic"}, "notes_on_the_results": {"notes": ["No permittivity is given. Perturbation theory here doesn't take r²SCAN with spin, so the crystal was relaxed again in PBEsol+U, with a U of 7 eV on Cu. These results are for that crystal, and the structure that is given is the one from which it began. The new cell is 0.8% larger. In PBEsol+U the crystal has no gap, so it screens a steady field completely.", "The remaining notes are on the crystal's structure and ground state.", "Without a U, the gap in r²SCAN of a compound with moments on an open d shell can be several times too narrow."]}, "run_times": {"this_property": ["PBEsol+U single point, 13 runs (14 atoms, spin-polarised): from 10 s to 47 s (both of those: 4×4×4 k-mesh, light settings) on 4 vCPUs (Intel Xeon), summing to 5.2 min.", "PBEsol+U search for the lowest filling of the orbitals, 2 runs (14 atoms, 16 k-points, spin-polarised, light settings): 8 to 48 s each on 4 vCPUs (Intel Xeon).", "PBEsol+U relaxation (14 atoms, 7×7×7 k-mesh, spin-polarised, 5 steps): 24 s on 16 vCPUs (Intel Xeon).", "PBEsol+U single point with band energies, 2 runs (14 atoms, 9×9×9 k-mesh, spin-polarised): 13 s (bands at 184 k-points) and 31 s (bands at 68 k-points) on 16 vCPUs.", "PBEsol+U single point with band energies (14 atoms, 9×9×9 k-mesh, bands at 9 k-points, spin-polarised): 38 s on 4 vCPUs (Intel Xeon).", "Together these used 45 vCPU-minutes."]}}